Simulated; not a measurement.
{"formula": "BaMnAl4", "space_group": "Pmma", "property": "plasma frequency and Fermi velocity", "method": {"name": "r²SCAN", "program": "The DFT code and BoltzTraP2 26.3.1", "known_error": "In our tests on 28 metals, its plasma frequencies missed the measured ones by 13% in the median and were mostly too high, most of all in the magnets Fe and FeSn, at 1.7 and 2.6 times the measured."}, "notes": ["BoltzTraP2 interpolated the bands from 504 irreducible k-points. The sums over the Fermi surface are at 300 K, without spin–orbit coupling. The plasma frequency is Drude's, unscreened. All electrons are taken to have one mean free path λ, which isn't calculated. Correlations that make electrons heavier are left out.", "These are the figures of the magnetic order that is given, and can change much with that order.", "The remaining notes are on the crystal's structure and ground state.", "r²SCAN can give a metal moments that are too large, or that the real one lacks, and can choose the wrong order."], "structure": {"cell": {"a": 8.015, "b": 4.068, "c": 7.995}, "sites": [["Ba", "2e", 0.25, 0, 0.4033], ["Mn", "2e", 0.25, 0, 0.8228], ["Al", "2a", 0, 0, 0], ["Al", "2f", 0.25, 0.5, 0.0507], ["Al", "4j", 0.0605, 0.5, 0.7617]], "relaxed_in": "r²SCAN", "starting_structure": "a calculated one from the Alexandria database"}, "values": {"plasma_frequency_eV": 2.27, "rms_fermi_velocity_1e5_m_per_s": 3.93, "resistivity_times_mean_free_path_1e-16_ohm_m2": 40.3, "lowest_plasma_frequency_eV": 0.89, "highest_plasma_frequency_eV": 2.99, "resistivity_times_mean_free_path_along_best_axis_1e-16_ohm_m2": 23.5, "resistivity_times_mean_free_path_along_worst_axis_1e-16_ohm_m2": 207}, "ground_state": {"method": "r²SCAN", "program": "dft", "energy_above_hull_meV_per_atom": 80, "magnetic_order": "antiferromagnetic"}, "notes_on_the_results": {"notes": ["The plasma frequency is 2.99 eV along b, 2.40 along a and 0.89 along c, with a root mean square of 2.27. On their own k-mesh, these sums have 0.28 states per eV and atom at the Fermi level.", "The resistivity times λ is 23.5 × 10⁻¹⁶ Ω m² along b, 36.9 along a and 207 along c, with a harmonic mean of 40.3."]}, "run_times": {"this_property": ["r²SCAN single point with band energies, 7 runs (24 atoms, 180 k-points, spin-polarised): from 50 s (bands at 199 k-points) to 2.6 min (bands at 320 k-points) on 16 vCPUs, summing to 11 min.", "BoltzTraP2, band interpolation and Boltzmann transport, 4 runs (24 atoms, 20 bands): from 3 s (38 irreducible k-points) to 4 s (504 irreducible k-points) on 4 vCPUs (Intel Xeon), summing to 14 s.", "Together these used 3.0 vCPU-hours."]}}